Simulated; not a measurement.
{"formula": "BaAgSn3", "space_group": "I4mm", "property": "plasma frequency and Fermi velocity", "method": {"name": "r²SCAN", "program": "The DFT code and BoltzTraP2 26.3.1", "known_error": "In our tests on 28 metals, its plasma frequencies missed the measured ones by 13% in the median and were mostly too high, most of all in the magnets Fe and FeSn, at 1.7 and 2.6 times the measured."}, "notes": ["BoltzTraP2 interpolated the bands from 153 irreducible k-points. The sums over the Fermi surface are at 300 K, without spin–orbit coupling. The plasma frequency is Drude's, unscreened. All electrons are taken to have one mean free path λ, which isn't calculated. Correlations that make electrons heavier are left out."], "values": {"plasma_frequency_eV": 4.63, "rms_fermi_velocity_1e5_m_per_s": 9.69, "resistivity_times_mean_free_path_1e-16_ohm_m2": 24.5, "lowest_plasma_frequency_eV": 2.05, "highest_plasma_frequency_eV": 5.48, "resistivity_times_mean_free_path_along_best_axis_1e-16_ohm_m2": 18.1, "resistivity_times_mean_free_path_along_worst_axis_1e-16_ohm_m2": 86.2}, "structure": {"cell": {"a": 5.059, "c": 11.349}, "sites": [["Ba", "2a", 0, 0, 0], ["Ag", "2a", 0, 0, 0.3607], ["Sn", "2a", 0, 0, 0.6031], ["Sn", "4b", 0, 0.5, 0.2497]], "relaxed_in": "r²SCAN", "starting_structure": "a calculated one from the Open Quantum Materials Database"}, "ground_state": {"method": "r²SCAN", "program": "dft", "energy_above_hull_meV_per_atom": 0, "magnetic_order": "none"}, "notes_on_the_results": {"notes": ["The plasma frequency is 5.48 eV in the ab plane and 2.05 along c, with a root mean square of 4.63. On their own k-mesh, these sums have 0.25 states per eV and atom at the Fermi level.", "The resistivity times λ is 18.1 × 10⁻¹⁶ Ω m² in the ab plane and 86.2 along c, with a harmonic mean of 24.5."]}, "run_times": {"this_property": ["r²SCAN single point with band energies, 2 runs (5 atoms, 400 k-points): 23 s (bands at 60 k-points) and 36 s (bands at 153 k-points) on 4 vCPUs (AMD EPYC).", "r²SCAN single point with band energies (5 atoms, 400 k-points, bands at 320 k-points): 15 s on 16 vCPUs (AMD EPYC).", "BoltzTraP2, band interpolation and Boltzmann transport, 2 runs (5 atoms, 4 bands): 12 s (153 irreducible k-points) and 13 s (60 irreducible k-points) on 4 vCPUs (AMD EPYC).", "Together these used 9.6 vCPU-minutes."]}}